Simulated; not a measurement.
{"formula": "MnPO4", "space_group": "P-1", "property": "magnetic ground state among collinear orders", "method": {"name": "r²SCAN+U (U = 1.7 eV on Mn)", "program": "dft", "known_error": "On oxides and halides with a U in our tests, it told rightly whether a magnet has a net moment or is an antiferromagnet in 158 of 184, missed measured ordered moments by 0.3 μB on average, and gave an order to 10 of 11 that really have none. Its competing phases and elements may have used any of our builds. Put on one zero, their energies agreed within 0.13 meV per atom in nine of ten, but about one magnetic run in fifty ended in another state."}, "notes": ["The moments are spins alone, and a site's is that within a sphere whose radius is about 0.4 of its atom's shortest bond.", "A label such as O2 counts that element's sites, in the structure's order.", "In our tests on oxides, the gap in r²SCAN with a U missed measured ones by 0.5 eV on average, and was about as often too wide as too narrow."], "caution": "Some of these results are doubtful; see the notes after them.", "values": {"magnetic_order": "antiferromagnetic", "kind_of_order_is_decided_in_this_method": true, "net_moment_μB_per_formula_unit": 0.0, "site_moments_μB": {"Mn": [3.28, -3.28], "O2": [0.05, -0.05]}, "list_of_orders": [{"order": "the ground state's order (spins opposed in all of the Mn–Mn pairs at 3.11 Å, all at 4.51 Å, all at 4.55 Å and all at 4.86 Å)", "energy_meV_per_magnetic_atom": -7.5}, {"order": "spins opposed in all of the Mn–Mn pairs at 3.11 Å, none at 4.51 Å, none at 4.55 Å and all at 4.86 Å", "energy_meV_per_magnetic_atom": -6.7}, {"order": "spins opposed in all of the Mn–Mn pairs at 3.11 Å, all at 4.51 Å, all at 4.55 Å and none at 4.86 Å", "energy_meV_per_magnetic_atom": -3.3}, {"order": "spins opposed in all of the Mn–Mn pairs at 3.11 Å, none at 4.51 Å, all at 4.55 Å and none at 4.86 Å", "energy_meV_per_magnetic_atom": -3.2}, {"order": "parallel spins", "energy_meV_per_magnetic_atom": 0}]}, "structure": {"cell": {"a": 5.018, "b": 5.111, "c": 6.147, "alpha": 79.04, "beta": 88.83, "gamma": 73.01}, "sites": [["Mn", "2i", 0.133, 0.2671, 0.2028], ["P", "2i", 0.2895, 0.1432, 0.715], ["O", "2i", 0.1225, 0.3483, 0.8686], ["O", "2i", 0.1963, 0.8851, 0.7489], ["O", "2i", 0.2468, 0.3115, 0.4784], ["O", "2i", 0.4005, 0.9249, 0.2124]], "relaxed_in": "r²SCAN+U (U = 1.7 eV on Mn)", "starting_structure": "a calculated one from the Alexandria database"}, "ground_state": {"method": "r²SCAN+U", "program": "dft", "energy_above_hull_meV_per_atom": 40}, "notes_on_the_results": {"notes": ["By their coarse meshes of k-points, the list's energies can be several meV off.", "The crystal lies 40 meV per atom above another structure of this formula, one built by analogy with a form of MnAsO₄, in space group P2_1/c.", "Spins are opposed in all of the Mn–Mn pairs at 3.11 Å and in all at 4.51 Å. The spins form alternating (001) layers, 2.5 to 3.6 Å apart.", "This is the lowest state found from 16 collinear starts. The list's distances and energies, per Mn, are from rougher runs with fewer k-points, on the structure relaxed from parallel spins. With the full k-points, and relaxed only where that promised a gain, this state lies 7.5 meV per Mn below parallel spins. Relaxing this order promised next to no gain, so its structure is the one to which the parallel start relaxed. The list leaves out further states, from −3.0 up.", "The electrons with a U may settle in several states, and this is the lowest that a search found in this cell."]}}